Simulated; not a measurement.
{"formula": "V2MnIr3", "space_group": "Cmmm", "property": "electric field gradients and quadrupole couplings", "method": {"name": "r²SCAN", "program": "dft", "known_error": "These runs use the DFT code's usual PAW data, as the ground state did."}, "notes": ["The gradients are for atoms at rest. Vzz is the tensor's principal value of largest size. A coupling is the size of eQVzz/h, for the isotope's tabulated quadrupole moment Q (Stone, IAEA, INDC(NDS)-0833, 2021). A site's number counts its element's sites in the structure's order.", "Spin–orbit coupling is left out, which can move the gradients at and beside Ir. In our tests it moved some heavy elements' by next to nothing, and Bi's in Bi₂Se₃ by over half.", "The gradients are those of the magnetic state, whose order, uneven filling of the orbitals or slight distortion can give a site a gradient or an asymmetry that the structure's symmetry forbids. Where it makes a site's atoms differ, the largest is given. An NQR line leaves out the hyperfine field of that order, which would split it.", "The remaining notes are on the crystal's structure and ground state.", "r²SCAN can give a metal moments that are too large, or that the real one lacks, and can choose the wrong order."], "caution": "Some of these results are doubtful; see the notes after them.", "structure": {"cell": {"a": 3.894, "b": 11.737, "c": 3.6}, "sites": [["V", "4i", 0, 0.3322, 0], ["Mn", "2a", 0, 0, 0], ["Ir", "2c", 0.5, 0, 0.5], ["Ir", "4j", 0, 0.1674, 0.5]], "relaxed_in": "r²SCAN", "starting_structure": "a calculated one from the Alexandria database"}, "values": {"sites": {"V": {"Vzz_1e21_V_per_m2": 0.33, "asymmetry": 0.49, "isotope": "51V", "quadrupole_coupling_size_MHz": 0.417, "highest_NQR_line_MHz": 0.087}, "Mn": {"Vzz_1e21_V_per_m2": 0.29, "asymmetry": 0.27, "isotope": "55Mn", "quadrupole_coupling_size_MHz": 2.29, "highest_NQR_line_MHz": 0.677}, "Ir1": {"Vzz_1e21_V_per_m2": 11.6, "asymmetry": 0.15, "Vzz_axis": "along c", "isotope": "191Ir", "quadrupole_coupling_size_MHz": 229, "highest_NQR_line_MHz": 115}, "Ir2": {"Vzz_1e21_V_per_m2": 11.0, "asymmetry": 0.11, "Vzz_axis": "along c", "isotope": "191Ir", "quadrupole_coupling_size_MHz": 216, "highest_NQR_line_MHz": 108}}}, "ground_state": {"method": "r²SCAN", "program": "dft", "energy_above_hull_meV_per_atom": 11, "magnetic_order": "ferrimagnetic"}, "notes_on_the_results": {"notes": ["By Löwdin's projections in the DFT code, Ir1's d orbitals hold 8.02 electrons, and dxy + dx²−y² − (dxz + dyz)/2 − dz² is −0.06, with z along the axis of Vzz; Ir2's d orbitals hold 7.99 electrons, and dxy + dx²−y² − (dxz + dyz)/2 − dz² is −0.06, with z along the axis of Vzz. These counts move charge from anions to cations, so they compare only between sites with like neighbours, and to about 0.03 electron. A positive imbalance makes Vzz more positive, but uneven p orbitals, which aren't counted, often outweigh it.", "The gradient at Ir1 and Ir2 is less sure than the known error says.", "At V and Mn, a coarser mesh of k-points may change the gradient by up to a quarter, or by 0.04 × 10²¹ V/m² where it is small."]}, "run_times": {"this_property": ["r²SCAN single point with electric field gradients (6 atoms, 4,800 k-points, spin-polarised): 49 s on 16 vCPUs (Intel Xeon).", "r²SCAN single point with electric field gradients on a coarser k-mesh as a check (6 atoms, 2,304 k-points, spin-polarised): 1.8 min on 4 vCPUs (Intel Xeon).", "r²SCAN single point (6 atoms, 1,080 k-points, spin-polarised): 74 s on 4 vCPUs (AMD EPYC).", "Together these used 25 vCPU-minutes."]}}